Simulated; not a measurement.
{"formula": "EuTiO3", "space_group": "Pm-3m", "property": "the electronic and static permittivities, Born charges and optical vibrations at Γ", "method": {"name": "the dielectric response, starting from the crystal as relaxed in B3LYP", "program": "our DFT code", "as_run": ["Our DFT code calculated the response to a field and the vibrations at Γ by perturbation theory in B3LYP, for the relaxed crystal, in its magnetic order. The force constants come from a coarser k-mesh than usual, on which soft polar vibrations come out too soft."], "in_general": "Perturbation theory gives the electronic permittivity and, except in most magnets, the Born charges. Where it can't take the ground state's functional, another stands in. Harmonic vibrations give the ions' part. Against measurements, r²SCAN's electronic permittivity was typically 5% off (HSE06's 2%), at worst 31% high or 66% low, and the top frequency 3%. Across 120 crystals, r²SCAN's static permittivity was typically 4% off below 20, and 21% above. Our DFT code gives the electrons' response and force constants. A repeat uses VASP. Our own scripts take slopes where runs give only forces or Berry phases, impose symmetry and sum rules, find the modes, and apply Gonze and Lee's formulas."}, "notes": ["Our DFT code calculated the response to a field and the vibrations at Γ by perturbation theory in B3LYP, for the relaxed crystal, in its magnetic order. The force constants come from a coarser k-mesh than usual, on which soft polar vibrations come out too soft."], "caution": "Some of these results are doubtful; see the notes after them.", "structure": {"cell": {"a": 3.929}, "sites": [["Eu", "1a", 0, 0, 0], ["Ti", "1b", 0.5, 0.5, 0.5], ["O", "3c", 0, 0.5, 0.5]], "relaxed_in": "B3LYP", "starting_structure": "a measured one from the Crystallography Open Database"}, "values": {"electronic_permittivity": null, "static_permittivity": null, "refractive_index": null, "birefringence": null, "lowest_optical_vibration_at_Γ_in_cm⁻¹": null, "highest_vibration_at_Γ_without_the_longitudinal_shift_in_cm⁻¹": null, "highest_vibration_at_Γ_with_the_longitudinal_shift_in_cm⁻¹": null}, "notes_on_the_results": {"notes": ["This tool's values are printed only as calculated, and are too unsure to count as results. It has a soft vibration that may be polar, which may need a finer k-mesh than is used for a cell of this size.", "Electronic permittivity ε∞, with the ions held: 7.89. Well below the gap and above the vibrations, the mean gives a refractive index of 2.810.", "Born charges in e, as means over directions: Eu +2.44, Ti +7.22, O −3.22 (principal values −5.35, −2.16 and −2.16).", "The static permittivity is too unsure to count as a result. A vibration at Γ is imaginary, at 87i cm⁻¹, so in B3LYP the crystal would distort, unless zero-point motion or heat holds it. The ions' response holds only at a minimum. Moving the atoms along the vibration at 87i cm⁻¹ would lower the space group to P4mm, R3m or Amm2, or further, depending on how its components are combined. From the electrons and the real vibrations alone, the static permittivity would be 27.0.", "Optical vibrations at Γ, without the longitudinal shift, in cm⁻¹: 87i* (×3), 135* (×3), 245 (×3), 522* (×3). Those marked * are infrared-active. The lowest one's kinetic energy is 79% O and 11% Ti, and the highest one's 99% O. With the field that a long polar wave brings, the highest frequency in any direction is 645 cm⁻¹, and that vibration's kinetic energy is 82% O and 17% Ti."], "on_the_method": {"caveats": ["This tool's values are printed only as calculated, and are too unsure to count as results. It has a soft vibration that may be polar, which may need a finer k-mesh than is used for a cell of this size.", "The static permittivity is too unsure to count as a result. A vibration at Γ is imaginary, at 87i cm⁻¹, so in B3LYP the crystal would distort, unless zero-point motion or heat holds it."]}}, "run_times": {"this_calculation": ["Our DFT code, B3LYP DFPT Γ-point phonons with their ground state (10 atoms, 4×4×4 k-mesh, spin-polarised): 14 min on 16 vCPUs (AMD EPYC).", "Our DFT code, B3LYP single point (10 atoms, 4×4×4 k-mesh, spin-polarised): 19 s on 16 vCPUs (AMD EPYC).", "Our DFT code, B3LYP DFPT permittivity and Born charges with their ground state (10 atoms, 4×4×4 k-mesh, spin-polarised): 90 s on 16 vCPUs (AMD EPYC).", "Together these used 4.3 vCPU-hours."]}}